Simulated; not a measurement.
{"formula": "Cs2YbCl4", "space_group": "I4/mmm", "property": "quasiparticle band gap", "method": {"name": "G₀W₀ from r²SCAN with the DFT code's correction for the incomplete basis, without phonons or spin–orbit coupling, but for the values that name the coupling", "program": "The DFT code, with the basis correction from", "known_error": "We have no test of this method against measurement on like compounds of Yb."}, "notes": ["For the gap with spin–orbit coupling, each band edge is moved as the coupling moves it in r²SCAN.", "Excitons absorb light below this gap: in our calculations on halides by 0.1 eV in a network with a narrow gap, as in PbI₂, and by 0.5 to 2.3 eV where the gap is wide or the complexes are separate, as in NaCl, LiF and Cs₂TiBr₆.", "Coordinates of k are in the reciprocal axes of the conventional cell.", "The remaining notes are on the crystal's structure and ground state.", "r²SCAN binds trivalent Yb too weakly, by about 0.6 eV for each Yb atom beyond its usual error, and divalent YbCl₂ by 0.4, in our tests against measurement.", "r²SCAN puts ytterbium's filled 4f states too high, so the real gap may be much wider than r²SCAN's.", "The ground state's two gaps alone don't show whether spin–orbit coupling has inverted the bands."], "caution": "Some of these results are doubtful; see the notes after them.", "values": {"band_gap_eV": 2.81, "gap_type": "direct, or nearly so", "valence_top_at": "Γ", "conduction_bottom_at": "Γ", "least_direct_gap_eV": 2.81, "numerical_error_eV": 0.25, "quasiparticle_weight_at_valence_top": 0.56, "quasiparticle_weight_at_conduction_bottom": 0.85, "gap_between_the_same_states_in_r²SCAN_eV": 0.85, "gap_between_the_same_states_with_bare_exchange_eV": 16.6, "band_gap_with_spin_orbit_eV": 2.29, "least_direct_gap_with_spin_orbit_eV": 2.29}, "structure": {"cell": {"a": 5.325, "c": 17.134}, "sites": [["Cs", "4e", 0, 0, 0.3571], ["Yb", "2a", 0, 0, 0], ["Cl", "4c", 0, 0.5, 0], ["Cl", "4e", 0, 0, 0.1585]], "relaxed_in": "r²SCAN+rVV10", "starting_structure": "a calculated one from the Materials Project"}, "ground_state": {"method": "r²SCAN+rVV10", "program": "dft", "energy_above_hull_meV_per_atom": 6, "band_gap_eV": 0.7, "band_gap_with_spin_orbit_eV": 0.19, "magnetic_order": "none"}, "notes_on_the_results": {"notes": ["G₀W₀ starts from r²SCAN without rVV10, whose gap on this structure is 0.83 eV.", "Other k-points, in another valley or along a flat band, lie so near an edge in energy that whether the gap is direct is too close to tell. Taken at face value, the valence band is about as high at the zone-boundary point k = (0, 0, 1) as at Γ.", "On 72 k-points, with the screening and the empty bands cut off at 100 eV, G₀W₀'s gap is an unconverged 2.40 eV between the final edge states. Extrapolating the mesh, from 32 and 72 points, changes that by −0.01 eV. The DFT code's own correction for the incomplete basis, taken from two further runs on that finer mesh, one without it and one with it and with the program's own choice of bands and screening cutoff, changes it by +0.41 eV. The numerical error is about ±0.25 eV, mostly from the basis. The basis's share of that error isn't measured for this crystal, but is taken as 40% of the correction, and at least 0.25 eV.", "With a quasiparticle's weight this low, the one-step correction is unreliable.", "The compact f levels of Yb converge very slowly with the basis in GW, so where they form a band edge, the gap rests on the DFT code's correction for that basis, and may be off by a few tenths of an eV. Its accuracy isn't established for Yb, where the error may be larger.", "The filled 4f level of Yb may form the valence top.", "As is usual, this G₀W₀ takes only the self-energy's diagonal, and linearises the quasiparticle equation. The weights Z are from the runs without the basis correction.", "The DFT code gives the quasiparticle levels and their correction for the basis, and our own scripts extrapolate them in k-points and interpolate them onto a denser mesh of k-points."]}, "run_times": {"this_property": ["G₀W₀@r²SCAN quasiparticle energies with their ground state (7 atoms, 32 k-points, 587 bands, 100 eV screening cutoff): 53 s on 4 vCPUs (Intel Xeon).", "G₀W₀@r²SCAN quasiparticle energies with their ground state (7 atoms, 72 k-points, 587 bands, 100 eV screening cutoff): 70 s on 16 vCPUs (Intel Xeon).", "r²SCAN+rVV10 single point with band energies (7 atoms, 100 k-points, bands at 10 k-points): 9 s on 4 vCPUs (Intel Xeon).", "G₀W₀@r²SCAN quasiparticle energies without the basis correction, with their ground state (7 atoms, 72 k-points, 587 bands, 100 eV screening cutoff): 4.5 min on 4 vCPUs (Intel Xeon).", "G₀W₀@r²SCAN quasiparticle energies with the basis correction, with their ground state (7 atoms, 72 k-points, 330 bands, 100 eV screening cutoff): 4.2 min on 4 vCPUs (Intel Xeon).", "r²SCAN single point, 2 runs (7 atoms): 5 s (36 k-points) and 7 s (147 k-points) on 4 vCPUs (AMD EPYC).", "r²SCAN single point with band energies, 2 runs (7 atoms, 100 k-points): 7 s (bands at 3 k-points) and 13 s (bands at 60 k-points) on 4 vCPUs (AMD EPYC).", "r²SCAN+SOC single point with band energies (7 atoms, 75 k-points, with a search for the band edges over many further k-points): 5 s on 16 vCPUs (AMD EPYC).", "Together these used 61 vCPU-minutes."]}}